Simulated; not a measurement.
{"material": "amorphous Zr₇₅Hf₁₉Al₆ oxide", "family": "amorphous high-κ oxides", "design": {"base": "Zr", "second": "Hf", "second_percent": 19, "third": "Al", "third_percent": 6, "fourth": null, "fourth_percent": 0, "nitrogen": 0}, "nominal_atomic_percent": {"Al": 2.02, "Hf": 6.4, "O": 66.33, "Zr": 25.25}, "method": "One cell of this glass, which learned potentials quenched from the melt and DFT then relaxed. One cell's values scatter about the glass's. Springs kept the hot anions from pairing. So fast a quench leaves more disorder than a real glass has, and the composition may really crystallise or unmix. VASP then calculated the cells in r²SCAN+rVV10 at one k-point, without spin. A cell counts as relaxed if no force is over 0.15 eV/Å. A learned potential proposes how the ions follow a strain or a field, and directions in which it slides are pinned. That can leave one cell's modulus a fifth too high. The moduli are Voigt's averages, an upper bound. Neighbours are counted within 1.32 times the cation's usual distance to its three nearest anions, and their means are over the cations. The mean bond length averages each kind of bond's median. The formation energy is from the elements' crystals and molecules, whose runs had their own cutoff and k-meshes, with no correction. The electrons' responses are plain r²SCAN's. The spectrum is of independent electrons on a finer mesh, with the empty bands raised by HSE06's shift. Tauc's line is fitted where α is 30,000 to 200,000 per cm, and no gap is given where it ends well below the cells' lowest transitions. The index is at 633 nm, from ε∞ in a finite field, with that spectrum's dispersion.", "check_against_measurements": {"summary": "Against measurements on dense films and bulk glasses of oxides and oxynitrides, this method's mean error, and its root-mean-square error in a change, were: density 1% low and 5% (45 cases); Young's modulus 18% low and 21% (29 cases); index 1% high and 3% (34 cases); dielectric constant κ 3% low and 37% (76 cases); Tauc gap 13% low and 23% (31 cases, and 1 with no value). Over amorphous materials of all sorts, they were 1% high and 2% for 50 bond lengths, and 1% high and 13% for 53 coordination numbers. No formation energy or thermal conductivity was compared.", "properties": {"density": {"bar": "met", "least_change_taken_as_resolved": "12%"}, "Young's modulus": {"bar": "missed, with an error in a change of 21% (23% among films), against a bar of 11% and 64% for predicting no change", "least_change_taken_as_resolved": "26%"}, "refractive index": {"bar": "missed, with an error in a change of 4.1% among films, against a bar of 3.5% and 19% for predicting no change", "least_change_taken_as_resolved": "7%"}, "dielectric constant κ": {"bar": "missed, with an error in a change of 37% (45% among films), against a bar of 15% and 90% for predicting no change", "least_change_taken_as_resolved": "57%"}, "Tauc gap": {"bar": "missed, with an error in a change of 23%, against a bar of 9% and 39% for predicting no change", "least_change_taken_as_resolved": "26%"}, "mean bond length": {"bar": "missed, with an error in a change of 2.7% among films, against a bar of 2% and 22% for predicting no change", "least_change_taken_as_resolved": "4%"}, "mean coordination number": {"bar": "missed, with an error in a change of 13% (15% among films), against a bar of 10% and 69% for predicting no change", "least_change_taken_as_resolved": "17%"}}}, "known_limit": "In the comparison with measurements, five of nine films with much La or Zr had a calculated κ of 1.6 to 1.8 times the measured one, though two of LaLuO₃ had a third too little. So a rise in κ that comes from adding either may not be real.", "atoms_in_the_cell": {"Al": 2, "Hf": 6, "O": 65, "Zr": 25}, "density_g_per_cm3": 6.315, "youngs_modulus_gpa": 166.553, "mean_coordination": 6.667, "mean_bond_length_angstrom": 2.124, "formation_energy_ev_per_atom": -3.657, "static_dielectric_constant": 21.567, "refractive_index": 2.185, "tauc_gap_ev": 5.059, "bulk_modulus_gpa": 160.131, "shear_modulus_gpa": 62.772, "electronic_dielectric_constant": 4.614, "hse06_gap_between_levels_at_gamma_ev": 4.894, "failures": [], "structure_from_the_learned_potential": {"cubic_cell_side_angstrom": 10.548, "positions_angstrom": {"Al": [[8.451, 2.785, 9.517], [5.43, 4.39, 3.135]], "Hf": [[7.91, 7.258, 9.563], [10.294, 9.576, 3.885], [6.398, 6.403, 5.269], [5.061, 9.564, 4.983], [4.25, 0.775, 7.816], [1.621, 0.335, 1.436]], "O": [[0.341, 7.897, 5.324], [3.391, 8.869, 7.538], [1.815, 3.696, 8.643], [1.646, 6.237, 7.702], [3.768, 7.234, 9.615], [6.061, 6.307, 9.086], [6.613, 4.641, 6.412], [8.918, 2.599, 2.522], [6.514, 8.26, 4.198], [8.907, 9.61, 6.337], [7.257, 6.355, 0.813], [7.356, 7.996, 7.619], [6.247, 0.786, 4.513], [6.949, 5.821, 3.282], [2.369, 0.644, 8.444], [9.121, 7.905, 0.725], [3.76, 5.018, 7.482], [2.055, 5.961, 5.188], [6.667, 3.182, 3.558], [4.755, 5.376, 4.415], [8.9, 0.488, 4.243], [1.419, 1.813, 2.906], [1.603, 9.554, 3.001], [5.761, 10.042, 7.143], [9.558, 5.384, 2.422], [10.049, 10.462, 1.981], [4.8, 2.218, 9.272], [10.514, 4.933, 6.14], [10.022, 0.654, 7.965], [9.305, 7.835, 3.335], [0.705, 0.187, 5.249], [0.881, 4.311, 3.518], [0.794, 2.062, 0.341], [0.922, 8.627, 7.704], [3.709, 6.233, 2.03], [6.722, 9.073, 9.817], [8.56, 6.374, 5.659], [3.671, 0.494, 5.716], [1.093, 4.905, 0.658], [7.642, 1.34, 6.946], [0.7, 10.124, 10.271], [1.281, 7.311, 10.22], [3.9, 3.548, 2.576], [5.046, 2.491, 6.858], [9.695, 3.165, 8.3], [4.543, 9.89, 2.972], [6.044, 1.437, 1.299], [2.942, 9.237, 0.859], [5.91, 4.338, 1.349], [4.095, 4.571, 10.152], [4.425, 9.941, 9.455], [3.468, 1.101, 0.966], [7.42, 9.846, 1.824], [8.247, 1.011, 9.844], [7.266, 3.785, 8.719], [5.374, 8.055, 1.468], [2.905, 3.439, 5.06], [8.936, 3.768, 0.351], [9.177, 8.902, 8.979], [8.653, 3.113, 5.602], [5.117, 7.544, 6.288], [1.375, 6.872, 2.86], [9.171, 6.215, 8.409], [1.033, 2.351, 6.433], [3.365, 8.378, 4.661]], "Zr": [[9.204, 9.982, 0.233], [7.497, 1.093, 2.917], [7.756, 10.161, 7.974], [4.539, 2.721, 0.729], [0.24, 6.681, 1.241], [2.78, 5.025, 3.524], [0.204, 3.313, 1.833], [0.822, 1.88, 8.809], [5.157, 6.218, 0.474], [2.319, 5.563, 9.461], [9.629, 7.909, 7.084], [3.257, 8.242, 2.632], [6.649, 2.526, 5.633], [5.25, 8.158, 8.245], [2.259, 9.033, 9.321], [2.181, 1.559, 4.847], [9.669, 1.293, 6.126], [10.393, 6.042, 4.413], [7.889, 4.339, 1.973], [8.695, 4.593, 7.114], [5.267, 4.043, 8.249], [5.176, 10.065, 0.861], [7.467, 7.78, 2.405], [2.214, 7.723, 6.327], [1.924, 4.337, 6.634]]}}, "structure_relaxed_by_dft": {"cubic_cell_side_angstrom": 10.534, "positions_angstrom": {"Al": [[8.436, 2.768, 9.496], [5.43, 4.4, 3.132]], "Hf": [[7.9, 7.236, 9.548], [10.279, 9.561, 3.904], [6.388, 6.399, 5.267], [5.064, 9.562, 4.982], [4.258, 0.776, 7.816], [1.616, 0.332, 1.438]], "O": [[0.351, 7.893, 5.314], [3.399, 8.877, 7.526], [1.788, 3.695, 8.647], [1.616, 6.243, 7.695], [3.766, 7.235, 9.603], [6.053, 6.288, 9.064], [6.591, 4.651, 6.419], [8.9, 2.592, 2.511], [6.506, 8.247, 4.199], [8.912, 9.585, 6.31], [7.247, 6.338, 0.808], [7.368, 7.973, 7.593], [6.242, 0.777, 4.507], [6.922, 5.807, 3.277], [2.376, 0.641, 8.447], [9.095, 7.898, 0.721], [3.73, 5.023, 7.484], [2.05, 5.957, 5.182], [6.653, 3.173, 3.55], [4.747, 5.367, 4.424], [8.895, 0.499, 4.246], [1.409, 1.814, 2.898], [1.598, 9.543, 3.011], [5.764, 10.031, 7.13], [9.545, 5.375, 2.415], [10.022, 10.443, 1.988], [4.789, 2.226, 9.256], [10.498, 4.937, 6.138], [10.0, 0.636, 7.957], [9.3, 7.821, 3.324], [0.709, 0.193, 5.251], [0.876, 4.304, 3.519], [0.775, 2.042, 0.335], [0.936, 8.63, 7.698], [3.71, 6.219, 2.026], [6.728, 9.041, 9.793], [8.536, 6.355, 5.641], [3.674, 0.495, 5.72], [1.087, 4.898, 0.666], [7.632, 1.336, 6.918], [0.695, 10.102, 10.262], [1.278, 7.299, 10.207], [3.902, 3.544, 2.578], [5.035, 2.5, 6.844], [9.673, 3.143, 8.265], [4.538, 9.882, 2.973], [6.049, 1.438, 1.289], [2.935, 9.229, 0.864], [5.895, 4.336, 1.342], [4.08, 4.569, 10.143], [4.438, 9.938, 9.45], [3.462, 1.104, 0.985], [7.401, 9.828, 1.818], [8.224, 1.002, 9.818], [7.255, 3.766, 8.697], [5.37, 8.041, 1.472], [2.895, 3.434, 5.059], [8.928, 3.759, 0.338], [9.18, 8.872, 8.961], [8.634, 3.123, 5.579], [5.112, 7.54, 6.289], [1.386, 6.862, 2.854], [9.162, 6.191, 8.403], [1.032, 2.35, 6.434], [3.369, 8.376, 4.661]], "Zr": [[9.196, 9.965, 0.229], [7.496, 1.092, 2.908], [7.772, 10.14, 7.947], [4.536, 2.719, 0.732], [0.236, 6.682, 1.24], [2.78, 5.019, 3.523], [0.2, 3.301, 1.827], [0.823, 1.863, 8.79], [5.143, 6.214, 0.468], [2.304, 5.555, 9.448], [9.633, 7.885, 7.089], [3.249, 8.235, 2.632], [6.629, 2.523, 5.617], [5.252, 8.156, 8.24], [2.265, 9.024, 9.308], [2.187, 1.555, 4.836], [9.659, 1.31, 6.118], [10.379, 6.037, 4.403], [7.878, 4.335, 1.956], [8.676, 4.587, 7.101], [5.26, 4.06, 8.236], [5.181, 10.054, 0.87], [7.453, 7.768, 2.402], [2.226, 7.72, 6.315], [1.906, 4.336, 6.632]]}}, "run_times": ["melt and quench on the learned potential PET-MAD-S 1.6 (with VASP's single points, to correct its pressure), 6 runs (98 to 101 atoms): 6,489 to 8,730 s each on 4 vCPUs (AMD EPYC).", "r²SCAN+rVV10 relaxation in VASP, 6 runs (98 to 101 atoms): 194 to 548 s each on 16 vCPUs (AMD EPYC, Intel Xeon).", "r²SCAN response to a field in VASP, 4 runs (98 to 101 atoms): 1,049 to 1,848 s each on 16 vCPUs (AMD EPYC, Intel Xeon).", "r²SCAN+rVV10 force constants in VASP, 4 runs (98 to 101 atoms): 303 to 694 s each on 16 vCPUs (AMD EPYC, Intel Xeon).", "r²SCAN+rVV10 elastic constants in VASP, 6 runs (98 to 101 atoms): 587 to 2,072 s each on 16 vCPUs (AMD EPYC, Intel Xeon).", "HSE06 levels in VASP, 4 runs (98 to 101 atoms): 265 to 450 s each on 16 vCPUs (AMD EPYC, Intel Xeon).", "r²SCAN optical spectrum in VASP, 4 runs (98 to 101 atoms): 324 to 689 s each on 16 vCPUs (AMD EPYC, Intel Xeon)."]}